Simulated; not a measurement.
{"formula": "TlMnTeO6", "space_group": "P312", "property": "optical response and colour of a metal", "method": {"name": "r²SCAN", "program": "dft", "known_error": "In our tests on 21 metals, its reflectance near 633 nm missed the measured one by 4 percentage points in the median, but by 19 to 28 in copper, TiN and AuAl₂, and in an earlier test by 38 in VN."}, "notes": ["The spectrum is that of independent particles, without local fields or spin–orbit coupling. The free electrons' damping isn't calculated, but taken as 0.1 eV. The transitions between bands are smeared by 0.1 eV, and their lifetimes, which would smooth peaks and dips, are left out.", "A reflectance is a flat surface's at normal incidence, and the colour is that of its mirror reflection in daylight. They and ε are means over polarisations. The film is free-standing and has that mean ε, and the sunlight is AM1.5G. The sphere is far smaller than the wavelength, and a value for a range is a mean over photon energy. The dip is the lowest clear local minimum from 390 to 750 nm, and its place is only rough.", "These are the figures of the magnetic order that is given, and can change much with that order. The plasma energy and colour can be far off if the moments are false.", "The lowest plasmon is taken as the first energy at which ε₁ rises through zero with an ε₂ under 2, or under 5 if that zero is sharp. The strongest peak of energy loss can lie far higher.", "The remaining notes are on the crystal's structure and ground state.", "Without a U, r²SCAN can turn an insulating oxide or halide with moments into a metal.", "r²SCAN can give a metal moments that are too large, or that the real one lacks, and can choose the wrong order."], "structure": {"cell": {"a": 5.099, "c": 5.194}, "sites": [["Tl", "1a", 0, 0, 0], ["Mn", "1d", "1/3", "2/3", 0.5], ["Te", "1f", "2/3", "1/3", 0.5], ["O", "6l", 0.0055, 0.3824, 0.705]], "relaxed_in": "r²SCAN", "starting_structure": "a calculated one from the Alexandria database"}, "values": {"unscreened_plasma_energy_of_free_electrons_eV": 1.75, "least_unscreened_plasma_energy_over_polarisations_eV": 1.54, "polarisation_of_plasmon_and_onset": "along c", "lowest_plasmon_eV": 0.77, "interband_onset_eV": 1.1, "width_of_clear_window_above_plasmon_eV": 0.34, "reflectance_percent": {"450 nm": 23, "550 nm": 15, "633 nm": 23, "650 nm": 23}, "permittivity_at_633_nm": {"ε1": 5.3, "ε2": 4.5}, "dip_in_reflectance": {"wavelength_nm": 540, "reflectance_percent": 14}, "interband_ε2": {"0.5 eV": 0.0, "0.75 eV": 0.04, "1 eV": 0.55, "1.25 eV": 2.0, "1.5 eV": 3.3, "2 eV": 4.4, "3 eV": 4.4, "5 eV": 3.8}, "colour_CIELAB": {"L*": 49, "a*": 11, "b*": -9, "C*": 15}, "sunlight_absorbed_by_an_opaque_piece_percent": 78, "daylight_through_a_10_nm_film_percent": 74, "width_of_hyperbolic_range_eV": 0.11, "absorption_of_a_small_sphere_in_water_um2_per_um3": {"400 to 700 nm": 8.5, "700 to 1350 nm": 3.5}, "mean_interband_ε2_from_800_to_2500_nm": 1.2}, "ground_state": {"method": "r²SCAN", "program": "dft", "energy_above_hull_meV_per_atom": 34, "magnetic_order": "ferromagnetic"}, "notes_on_the_results": {"notes": ["The free electrons' plasma energy is 1.75 eV (1.5 across c and 2.1 along c). The plasmon is given for light polarised along c, where the crystal conducts best. With the transitions between bands, the lowest plasmon lies at 0.77 eV, where that polarisation's ε₁ rises through zero and ε₂, with the free electrons' part, is 0.99. By axis, the lowest plasmons are: 0.55 eV across c and 0.77 eV along c.", "Up to 8 eV, the mean ε₂ of the transitions between bands has local peaks of 4.3 at 1.9 eV, 5.3 at 4.1 eV, 4.7 at 6.1 eV and 3.5 at 7.2 eV. For light polarised along c, the ε₂ of the transitions between bands first reaches 1 at 1.10 eV. It stays under 1 from the plasmon up to 1.10 eV, which is a clear window of 0.34 eV.", "At 633 nm, depending on the polarisation, it reflects 26% across c and 17% along c, a contrast of 9 points.", "Between 0.5 and 5 eV, a small sphere of it in water absorbs with its most prominent peak at 0.64 eV, where its cross-section for each volume is 15 μm² per μm³ and ε is −3.4 + 1.7i for the polarisation that absorbs most. By 5 eV that cross-section has risen further, to 36. The sphere's plasmon needs ε₁ near −3.5 and a small ε₂.", "From 0.60 eV to 0.71 eV the crystal is hyperbolic: ε₁ is negative for one polarisation and positive for another, and in both larger in size than ε₂. The loss matters least at 0.64 eV, where ε is 2.0 + 0.88i across c and −3.4 + 1.7i along c. Its lower end is set by the positive ε₁, and just beyond it ε is 0.97 + 1.1i across c. Its upper end is set by the negative ε₁, and just beyond it ε is −1.1 + 1.2i along c.", "The remaining notes are on the crystal's structure and ground state.", "The crystal's relaxation began in space group C2 with 9 atoms in the primitive cell, and ended within 0.03 Å of the higher symmetry of space group P312."]}, "run_times": {"this_property": ["r²SCAN single point with independent-particle optics (9 atoms, 840 k-points, 420-point k-mesh for the optics, 85 bands, k·p interpolation between the k-points, spin-polarised): 1.9 min on 16 vCPUs (Intel Xeon)."]}}